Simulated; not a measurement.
{"formula": "Pb2BiVO6", "space_group": "P2_1/c", "property": "Bader charges", "method": {"name": "r²SCAN+rVV10, with Bader's analysis of the density", "program": "our DFT code", "known_error": "In our tests on over 100 crystals, our DFT code's and VASP's mean charges of an element differed by 0.01 e in the median, and by about 0.3 e at most, in perchlorates, where our DFT code's match a calculation with all the electrons."}, "notes": ["Sites are numbered by element in the order of the structure's list, and are given only where an element's atoms differ by 0.05 e or more.", "A Bader charge is not an oxidation state: in a salt it's usually smaller, and in an alloy it also counts how the atoms share the space.", "Our own script averages the atoms' charges, and gives any maximum of the density on a bond between two like atoms of a non-metal or metalloid to those atoms.", "The values leave out spin–orbit coupling.", "The remaining notes are on the crystal's structure and ground state.", "Without spin–orbit coupling, a wide gap in r²SCAN+rVV10 of an oxide of Bi is typically within about 10% of the measured edge of absorption.", "With spin–orbit coupling a gap in r²SCAN+rVV10 is usually too narrow, so it needn't be nearer the real one than the gap without."], "caution": "The crystal's structure or ground state is in some doubt; see the notes after the results.", "structure": {"cell": {"a": 7.736, "b": 5.723, "c": 29.405, "beta": 100.4}, "sites": [["Pb", "4e", 0.0857, 0.2111, 0.3225], ["Pb", "4e", 0.1532, 0.2239, 0.5757], ["Pb", "4e", 0.3143, 0.713, 0.2698], ["Pb", "4e", 0.362, 0.7411, 0.524], ["Bi", "4e", 0.3642, 0.7436, 0.8922], ["Bi", "4e", 0.4228, 0.7446, 0.6498], ["V", "4e", 0.1284, 0.2377, 0.9507], ["V", "4e", 0.177, 0.212, 0.1894], ["O", "4e", 0.0144, 0.2455, 0.72], ["O", "4e", 0.0872, 0.7435, 0.0427], ["O", "4e", 0.1198, 0.5073, 0.6496], ["O", "4e", 0.179, 0.5476, 0.4467], ["O", "4e", 0.1616, 0.1168, 0.4015], ["O", "4e", 0.1927, 0.0439, 0.6562], ["O", "4e", 0.2664, 0.1496, 0.4983], ["O", "4e", 0.3218, 0.0199, 0.8353], ["O", "4e", 0.3637, 0.5346, 0.8283], ["O", "4e", 0.3746, 0.1391, 0.2238], ["O", "4e", 0.4007, 0.0265, 0.0919], ["O", "4e", 0.417, 0.531, 0.0899]], "relaxed_in": "r²SCAN+rVV10", "starting_structure": "a calculated one from the Materials Project"}, "values": {"mean_charges_e": {"Pb": 1.41, "Bi": 1.95, "V": 2.22, "O": -1.17}, "charges_of_unlike_sites_e": {"Pb1": 1.43, "Pb2": 1.45, "Pb3": 1.36, "Pb4": 1.41, "O1": -1.11, "O2": -1.13, "O3": -1.12, "O4": -1.1, "O5": -1.14, "O6": -1.14, "O7": -1.14, "O8": -1.25, "O9": -1.24, "O10": -1.15, "O11": -1.24, "O12": -1.23}, "mean_basin_volumes_Å3": {"Pb": 22.1, "Bi": 19.2, "V": 7.5, "O": 14.9}}, "ground_state": {"method": "r²SCAN+rVV10", "program": "our DFT code", "energy_above_hull_meV_per_atom": 0, "magnetic_order": "none"}, "notes_on_the_results": {"notes": ["The remaining notes are on the crystal's structure and ground state.", "An estimate puts this formula's other structure higher. It rests on a stored DFT result in our DFT code's r²SCAN, shifted by a fit to the scale of our DFT code's r²SCAN+rVV10. Only the shift depends on a structure that a learned potential relaxed.", "The ground state's band edges weren't searched for again with spin–orbit coupling, so its gap with that may be too wide."]}, "run_times": {"this_property": ["Our DFT code, r²SCAN+rVV10 single point with Bader charges (80 atoms, 32 k-points): 95 s on 16 vCPUs (Intel Xeon)."]}}